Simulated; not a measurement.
{"formula": "VAgSb", "space_group": "P4/nmm", "property": "relaxed structure and formation energy", "method": {"name": "r²SCAN", "program": "dft", "known_error": "On magnetic metals in our tests, it missed measured formation enthalpies by 0.08 eV per atom and volumes by 2% on average. Its competing phases and elements may have used any of our builds. Put on one zero, their energies agreed within 0.13 meV per atom in nine of ten, but about one magnetic run in fifty ended in another state."}, "notes": ["A learned potential took the relaxation's first steps, and DFT finished it. No distortion of lower symmetry was looked for, except any that an order of spins or orbitals brings, so the crystal may be unstable against one.", "The values with spin–orbit coupling rest on a further run, with no atom moved and the spins started along c. All the others leave it out.", "The hull is built from a list of measured and predicted phases of these elements, in the same method. Most of those were relaxed by a learned potential and then loosely by DFT, which in a few left the potential's cell as it was.", "In our tests the cohesive energies of 22 transition metals missed by 0.4 eV per atom on average, and a compound carries its elements' errors in proportion.", "The states at the Fermi level are averaged over about 0.1 eV.", "The formation energy is relative to bcc V, fcc Ag and rhombohedral Sb.", "Our list of phases has no other structure of this formula, so none was compared.", "r²SCAN can give a metal moments that are too large, or that the real one lacks, and can choose the wrong order."], "values": {"formation_energy_eV_per_atom": -0.02, "energy_above_hull_meV_per_atom": 163, "cohesive_energy_eV_per_atom": 3.38, "band_gap_eV": 0.0, "states_at_fermi_level_per_eV_per_atom": 0.45, "unenhanced_sommerfeld_coefficient_mJ_per_K2_per_mol_of_atoms": 1.05, "density_g_per_cm3": 7.56, "volume_Å3_per_atom": 20.56, "magnetic_order": "antiferromagnetic", "kind_of_order_is_decided_in_this_method": true, "net_moment_μB_per_formula_unit": 0.0, "formation_energy_with_spin_orbit_eV_per_atom": -0.017, "band_gap_with_spin_orbit_eV": 0.0, "states_at_fermi_level_with_spin_orbit_per_eV_per_atom": 0.45, "dimensions_of_bonding": 3, "is_polar": false, "nearest_neighbours_Å": {"V–V": 2.61, "V–Sb": 2.81, "Ag–Sb": 2.82}, "neighbours": {"V": "8 V (4 at 2.61 and 4 at 3.23 Å) and 5 Sb (4 at 2.81 and 1 at 2.91 Å)", "Ag": "1 Sb at 2.82 Å and 8 Ag (4 at 2.82 and 4 at 3.23 Å)", "Sb": "5 V (4 at 2.81 and 1 at 2.91 Å), 1 Ag at 2.82 Å and 4 Sb at 3.23 Å"}, "lowest_mixture_of_other_formulas": [{"formula": "VSb", "space_group": "Cmcm", "share_of_atoms": 0.667, "formation_energy_eV_per_atom": -0.275, "structure_is_from": "the Materials Project"}, {"formula": "Ag", "share_of_atoms": 0.333}], "energy_above_that_mixture_meV_per_atom": 163}, "structure": {"origin_choice": 2, "cell": {"a": 3.225, "c": 11.857}, "sites": [["V", "2c", 0.25, 0.25, 0.0534], ["Ag", "2c", 0.25, 0.25, 0.5701], ["Sb", "2c", 0.25, 0.25, 0.8079]], "relaxed_in": "r²SCAN", "before_relaxation": {"source": "a calculated one from the Alexandria database", "space_group": "P4/nmm", "origin_choice": 2, "cell": {"a": 3.207, "c": 12.016}, "sites": [["V", "2c", 0.25, 0.25, 0.0505], ["Ag", "2c", 0.25, 0.25, 0.5734], ["Sb", "2c", 0.25, 0.25, 0.8094]]}}, "run_times": {"relaxation_and_ground_state": ["The learned potential PET-OMat, first guess at the structure, which DFT may not use (6 atoms): 8 s on 4 vCPUs (AMD EPYC).", "r²SCAN single point, 11 runs: from 7 s (6 atoms, 392 k-points, light settings) to 40 s (6 atoms, 726 k-points, spin-polarised) on 4 vCPUs, summing to 3.1 min.", "r²SCAN single point, 3 runs (spin-polarised, light settings): from 15 s (12 atoms, 196 k-points) to 37 s (24 atoms, 108 k-points) on 16 vCPUs (AMD EPYC), summing to 71 s.", "r²SCAN relaxation, 3 runs (6 atoms, 288 k-points, spin-polarised): from 9 s (5 steps) to 16 s (6 steps) on 16 vCPUs, summing to 35 s.", "r²SCAN single point with band energies (6 atoms, 726 k-points, bands at 168 k-points, spin-polarised): 65 s on 16 vCPUs (Intel Xeon).", "r²SCAN single point with density of states (6 atoms, 243 k-points, 1,944-point k-mesh for the density of states, spin-polarised): 11 s on 16 vCPUs (AMD EPYC).", "r²SCAN+SOC single point with density of states (6 atoms, 243 k-points, 1,944-point k-mesh for the density of states): 48 s on 16 vCPUs (Intel Xeon).", "Together these used 74 vCPU-minutes."]}}